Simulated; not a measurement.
{"formula": "MnF2", "space_group": "P4_2/mnm", "property": "the elastic constants, and the bulk, shear and Young's moduli", "method": {"name": "small strains, starting from the crystal as relaxed in r²SCAN+rVV10", "program": "our DFT code", "run_in": "r²SCAN+rVV10", "as_run": ["Our DFT code strained the relaxed crystal, in r²SCAN+rVV10."], "in_general": "The cell is strained slightly along each independent direction, its atoms are relaxed, and the elastic constants are read from the stresses, in the ground state's own method and magnetic order. The moduli are Hill's means for a dense polycrystal at 0 K. They say how a perfect crystal gives at first, and nothing of when it yields or breaks. Our DFT code, VASP or ABINIT gives the forces and stresses, and our own scripts fit the constants to them. Outside our DFT code they also relax the atoms, and they correct VASP's stress for its cutoff."}, "notes": ["Our DFT code strained the relaxed crystal, in r²SCAN+rVV10."], "caution": "Some of these results are doubtful; see the notes after them.", "structure": {"cell": {"a": 4.844, "c": 3.288}, "sites": [["Mn", "2a", 0, 0, 0], ["F", "4f", 0.3037, 0.3037, 0]], "relaxed_in": "r²SCAN+rVV10", "starting_structure": "a measured one from the Crystallography Open Database"}, "values": {"bulk_modulus_in_GPa": 98, "shear_modulus_in_GPa": 26, "Young's_modulus_in_GPa": 72}, "notes_on_the_results": {"notes": ["Elastic constants in GPa (atoms relaxed under strains of about 1%, x along a and y in the plane of a and b): C₁₁ = 105, C₁₂ = 92.7, C₁₃ = 82.2, C₃₃ = 173, C₄₄ = 28.1, C₆₆ = 74.7.", "A polycrystal, by Hill's mean: bulk modulus 97.9 GPa, shear modulus 26.3 GPa, Young's modulus 72.4 GPa, Poisson's ratio 0.38. The crystal is so anisotropic that the mean is only a rough guide, since Reuss's and Voigt's bounds put the shear modulus between 18.0 and 34.6 GPa."]}, "run_times": {"this_calculation": ["Our DFT code, r²SCAN+rVV10 relaxation in a fixed cell for the elastic constants, 5 runs (6 atoms, 216 k-points, spin-polarised): from 10 s (1 step) to 86 s (4 steps) on 16 vCPUs (Intel Xeon), summing to 3.5 min."]}}